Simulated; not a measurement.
{"formula": "GaVO3", "space_group": "Cmcm", "property": "infrared spectrum", "method": {"name": "r²SCAN+U (U = 1 eV on V), from the harmonic vibrations at Γ and the Born charges, with those charges from Berry phases, and with the electronic permittivity in HSE06", "program": "dft", "known_error": "In our tests of r²SCAN on 200 measured infrared and Raman lines of 41 crystals, half of the frequencies were within 1.6% and nine in ten within 7%, soft ones worst, but no intensity was compared with a measurement; none of those tests was on a magnet."}, "notes": ["In our tests HSE06's electronic permittivity was 5% below the measured one in MnO, and 7 to 25% below PBEsol+U's in four oxides.", "By symmetry, the optical modes are 5Ag + 4B1g + B2g + 5B3g, seen in Raman spectra alone; 4B1u + 4B2u + 3B3u, seen in infrared spectra alone; and Au, seen in neither.", "Only a few kinds of bond are examined in naming a mode's motion, so it may also stretch others.", "The magnetic order has less symmetry than the atoms, and the modes are averaged over its domains, so any splitting that it causes is left out.", "The lines are at their harmonic, transverse frequencies. Stability away from Γ wasn't calculated. Intensities are areas, averaged over directions and for a mole of the formula as it's written. A relative one has the largest as 100, and is null where symmetry forbids the line. Brackets give the direction of the field that is absorbed. Only the main shares of the kinetic energy are given.", "The remaining notes are on the crystal's structure and ground state.", "In our tests on oxides, the gap in r²SCAN with a U missed measured ones by 0.5 eV on average, and was about as often too wide as too narrow.", "r²SCAN+U can choose the wrong magnetic order, or give one to a crystal that really has none."], "caution": "The crystal's structure or ground state is in some doubt; see the notes after the results.", "structure": {"cell": {"a": 3.088, "b": 12.163, "c": 5.375}, "sites": [["Ga", "4c", 0, 0.0618, 0.25], ["V", "4c", 0, 0.3102, 0.25], ["O", "4c", 0, 0.4791, 0.25], ["O", "8f", 0, 0.169, 0.0056]], "relaxed_in": "r²SCAN+U (U = 1 eV on V)", "starting_structure": "a calculated one from the Alexandria database"}, "values": {"infrared_active_lines": 11, "strongest_line_cm-1": 411, "its_intensity_km_per_mol": 959, "total_intensity_km_per_mol": 3547, "highest_polar_longitudinal_frequency_cm-1": 774, "lines": [{"frequency_cm-1": 78, "symmetry": "B1g", "relative_intensity": null, "raman_active": true, "kinetic_energy": "Ga 84%"}, {"frequency_cm-1": 161, "symmetry": "B3g", "relative_intensity": null, "raman_active": true, "kinetic_energy": "Ga 69%, O 18%"}, {"frequency_cm-1": 176, "symmetry": "B3u (∥ a)", "relative_intensity": 1, "raman_active": false, "kinetic_energy": "Ga 45%, V 38%, O 17%"}, {"frequency_cm-1": 181, "symmetry": "B1u (∥ c)", "relative_intensity": 25, "raman_active": false, "kinetic_energy": "O 72%, Ga 28%"}, {"frequency_cm-1": 201, "symmetry": "Ag", "relative_intensity": null, "raman_active": true, "kinetic_energy": "Ga 55%, V 34%"}, {"frequency_cm-1": 248, "symmetry": "B1g", "relative_intensity": null, "raman_active": true, "kinetic_energy": "V 90%"}, {"frequency_cm-1": 277, "symmetry": "B1u (∥ c)", "relative_intensity": 1, "raman_active": false, "kinetic_energy": "O 42%, V 38%, Ga 20%"}, {"frequency_cm-1": 303, "symmetry": "Ag", "relative_intensity": null, "raman_active": true, "kinetic_energy": "V 61%, Ga 29%"}, {"frequency_cm-1": 310, "symmetry": "B3g", "relative_intensity": null, "raman_active": true, "kinetic_energy": "O 70%, V 17%"}, {"frequency_cm-1": 343, "symmetry": "B2u (∥ b)", "relative_intensity": 4, "raman_active": false, "kinetic_energy": "V 58%, Ga 36%"}, {"frequency_cm-1": 358, "symmetry": "Au", "relative_intensity": null, "raman_active": false, "kinetic_energy": "O 100%"}, {"frequency_cm-1": 362, "symmetry": "B1u (∥ c)", "relative_intensity": 26, "raman_active": false, "kinetic_energy": "O 71%, V 26%"}, {"frequency_cm-1": 393, "symmetry": "B3g", "relative_intensity": null, "raman_active": true, "kinetic_energy": "V 51%, O 49%"}, {"frequency_cm-1": 411, "symmetry": "B2u (∥ b)", "relative_intensity": 100, "raman_active": false, "kinetic_energy": "O 77%"}, {"frequency_cm-1": 422, "symmetry": "B2g", "relative_intensity": null, "raman_active": true, "kinetic_energy": "O 100%"}, {"frequency_cm-1": 451, "symmetry": "B3u (∥ a)", "relative_intensity": 76, "raman_active": false, "kinetic_energy": "O 67%, V 32%"}, {"frequency_cm-1": 452, "symmetry": "B3g", "relative_intensity": null, "raman_active": true, "kinetic_energy": "O 69%, V 19%"}, {"frequency_cm-1": 474, "symmetry": "B1g", "relative_intensity": null, "raman_active": true, "kinetic_energy": "O 91%"}, {"frequency_cm-1": 475, "symmetry": "Ag", "relative_intensity": null, "raman_active": true, "kinetic_energy": "O 96%"}, {"frequency_cm-1": 569, "symmetry": "B1u (∥ c)", "relative_intensity": 73, "raman_active": false, "kinetic_energy": "O 87%", "motion": "stretches Ga–O"}, {"frequency_cm-1": 571, "symmetry": "Ag", "relative_intensity": null, "raman_active": true, "kinetic_energy": "O 89%", "motion": "stretches Ga–O"}, {"frequency_cm-1": 619, "symmetry": "B2u (∥ b)", "relative_intensity": 20, "raman_active": false, "kinetic_energy": "O 93%"}, {"frequency_cm-1": 625, "symmetry": "B3g", "relative_intensity": null, "raman_active": true, "kinetic_energy": "O 93%", "motion": "stretches Ga–O"}, {"frequency_cm-1": 639, "symmetry": "B1g", "relative_intensity": null, "raman_active": true, "kinetic_energy": "O 85%", "motion": "stretches Ga–O"}, {"frequency_cm-1": 653, "symmetry": "B3u (∥ a)", "relative_intensity": 32, "raman_active": false, "kinetic_energy": "O 88%", "motion": "stretches Ga–O"}, {"frequency_cm-1": 726, "symmetry": "B2u (∥ b)", "relative_intensity": 11, "raman_active": false, "kinetic_energy": "O 96%", "motion": "stretches Ga–O"}, {"frequency_cm-1": 745, "symmetry": "Ag", "relative_intensity": null, "raman_active": true, "kinetic_energy": "O 94%", "motion": "stretches Ga–O"}]}, "ground_state": {"method": "r²SCAN+U", "program": "dft", "energy_above_hull_meV_per_atom": 74, "magnetic_order": "antiferromagnetic"}, "notes_on_the_results": {"notes": ["The Born charges, as means over directions and each element's atoms, are 3.04 for Ga, 3.29 for V and −2.11 for O. A line's dipole needn't follow from the mean Born charges, since their principal values run from −2.83 to −1.36 for O.", "The remaining notes are on the crystal's structure and ground state.", "The crystal lies 74 meV per atom above another structure of this formula, one from our own calculations in space group C2/c."]}, "run_times": {"this_property": ["r²SCAN+U finite-difference Γ-point phonons with their ground state (20 atoms, 100 k-points, spin-polarised): 10 min on 16 vCPUs (AMD EPYC).", "r²SCAN+U single point with Berry-phase polarisation, 31 runs (20 atoms, 5×5×5 k-mesh, spin-polarised): 15 to 61 s each on 16 vCPUs, summing to 15 min.", "HSE06 single point (20 atoms, 3×3×3 k-mesh, spin-polarised): 6.5 min on 16 vCPUs (Intel Xeon).", "HSE06 DFPT permittivity and Born charges with their ground state (20 atoms, 3×3×3 k-mesh, further k-points of its own for the field's response, spin-polarised): 3.7 min on 32 vCPUs (AMD EPYC).", "Together these used 10 vCPU-hours."]}}